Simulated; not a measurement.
{"material": "amorphous Si₀.₆Sr₀.₄O₀.₉₇N₀.₄₂ on InGaSb₂", "family": "amorphous insulators on silicon, germanium and other cubic channels", "design": {"channel": "InGaSb2", "host": "Si", "guest": "Sr", "share": 0.4, "nitrogen": 0.3}, "what": "one cell of amorphous Si₀.₆Sr₀.₄O₀.₉₇N₀.₄₂", "formula": "Sr19N20O47Si29", "method": "Quenched from the melt with the learned potential PET-MAD, which also gave the vibrations, and relaxed with its cell in r²SCAN (our DFT code). The gap with vibrations is from one snapshot, so its difference from the gap at rest is noisy. A gap is at Γ. It passes over one filled level for every 20 anions, and up to as many empty ones that are spread over fewer than ten atoms. The optical permittivity is from r²SCAN in VASP.", "check_against_measurements": {"summary": "This method failed its check, against internal photoemission from one group on 12 channels and photoemission from seven groups on silicon. Between channels, a change in the insulator's conduction edge over the channel's valence edge was 0.68 eV off (root mean square), where 0.5 was allowed and predicting no change gives 0.70. A change of insulator was 0.69 eV off for electrons, against 0.64, and 0.87 for holes, against 0.92. Without silica, both were about twice as far off as predicting no change. Against internal photoemission, the conduction edges of insulators other than silica lay 0.5 eV too low on silicon, on average, and 0.5 eV too high on germanium. Barriers for holes were 0.7 eV too high on average, and Al₂O₃'s and HfO₂'s on silicon 0.9 to 2.3 eV too high. Nine of the alloy channels weren't compared, SiGe among them. The channel's gap, which the barrier for electrons subtracts, is unchecked, as are the density, the permittivity and the bonds.", "properties": {}}, "caveats": ["By our own rule, a cell is partly crystallised if its cations' strongest Bragg peak is over half a perfect crystal's. Glassy ones have 0.15 to 0.4 of it, and some lie between.", "The hybrid's gaps of these glasses can miss those of real films by about 2 eV either way. Silica's is 9.9 eV against a measured 8.9 (Afanas'ev and Stesmans, 2000)."], "quench_ps": 13.8, "partly_crystallised": false, "density_g_cm3": 3.419, "optical_permittivity_zz": 2.982, "gap_ev": {"r2scan": 3.686, "hse06": 4.572, "dielectric_dependent_pbe0": 6.033, "dielectric_dependent_pbe0_with_vibrations": 6.079}, "cations": {"Si": {"anions_around": 3.966, "median_bond_angstrom": 1.671}, "Sr": {"anions_around": 6.526, "median_bond_angstrom": 2.62}}, "largest_force_left_ev_angstrom": 0.031, "structure_from_learned_potential": {"lattice_angstrom": [[12.008, 0.0, 0.0], [0.0, 12.008, 0.0], [0.0, 0.0, 12.008]], "sites_fractional": [["O", 0.6957, 0.2249, 0.0436], ["O", 0.5652, 0.3786, 0.7638], ["O", 0.6798, 0.4424, 0.0134], ["N", 0.3616, 0.4843, 0.0251], ["Si", 0.2806, 0.4537, 0.9154], ["O", 0.0368, 0.3474, 0.2936], ["O", 0.6259, 0.9169, 0.1936], ["Si", 0.9039, 0.3653, 0.3266], ["Sr", 0.7516, 0.1006, 0.1902], ["Si", 0.4147, 0.8344, 0.4852], ["N", 0.7823, 0.0356, 0.863], ["Si", 0.7536, 0.9252, 0.9448], ["Si", 0.3552, 0.441, 0.1583], ["O", 0.2557, 0.9998, 0.0436], ["Si", 0.5234, 0.892, 0.8428], ["O", 0.8468, 0.7066, 0.3825], ["Si", 0.7519, 0.3286, 0.9832], ["Sr", 0.6347, 0.3688, 0.2231], ["Si", 0.0471, 0.0842, 0.6375], ["Si", 0.943, 0.814, 0.8528], ["O", 0.7508, 0.5104, 0.7829], ["N", 0.9643, 0.0459, 0.5271], ["O", 0.8324, 0.2964, 0.2389], ["O", 0.956, 0.7768, 0.7252], ["Si", 0.1968, 0.9268, 0.384], ["Sr", 0.9908, 0.3014, 0.7967], ["O", 0.4077, 0.9607, 0.8871], ["N", 0.276, 0.8594, 0.4747], ["O", 0.6852, 0.5812, 0.3012], ["N", 0.3175, 0.1342, 0.2312], ["O", 0.5655, 0.7256, 0.0947], ["Si", 0.1635, 0.3943, 0.3216], ["O", 0.8695, 0.336, 0.4561], ["Sr", 0.8878, 0.8378, 0.5285], ["Sr", 0.0418, 0.2774, 0.0887], ["O", 0.1032, 0.0936, 0.1562], ["Sr", 0.8402, 0.56, 0.9668], ["Si", 0.92, 0.06, 0.8626], ["N", 0.2019, 0.5745, 0.8667], ["O", 0.0202, 0.7407, 0.9382], ["O", 0.4332, 0.901, 0.0988], ["N", 0.3669, 0.1406, 0.4566], ["O", 0.7407, 0.296, 0.8436], ["N", 0.3465, 0.4443, 0.7832], ["Si", 0.7919, 0.581, 0.3848], ["Sr", 0.1626, 0.8023, 0.6471], ["O", 0.2378, 0.9236, 0.2488], ["O", 0.8088, 0.9354, 0.0682], ["N", 0.407, 0.1429, 0.6924], ["N", 0.6106, 0.9033, 0.9586], ["Sr", 0.284, 0.306, 0.5906], ["Sr", 0.5241, 0.5554, 0.4317], ["Si", 0.4157, 0.0829, 0.571], ["Sr", 0.7576, 0.0815, 0.6447], ["O", 0.9272, 0.7028, 0.1301], ["Sr", 0.2461, 0.1025, 0.8095], ["O", 0.9874, 0.9396, 0.8829], ["O", 0.4291, 0.325, 0.1677], ["N", 0.7676, 0.5332, 0.5141], ["O", 0.745, 0.3369, 0.6342], ["Si", 0.2509, 0.5516, 0.734], ["Si", 0.0909, 0.4998, 0.9103], ["O", 0.5189, 0.5825, 0.7305], ["Si", 0.0423, 0.6827, 0.0611], ["O", 0.1133, 0.2018, 0.6567], ["O", 0.1299, 0.9907, 0.688], ["N", 0.4381, 0.1312, 0.0316], ["O", 0.0458, 0.5488, 0.0331], ["N", 0.1579, 0.3731, 0.9281], ["N", 0.313, 0.6658, 0.6812], ["O", 0.457, 0.7848, 0.3665], ["Sr", 0.0369, 0.6705, 0.3153], ["O", 0.4436, 0.4375, 0.5789], ["Si", 0.4371, 0.1892, 0.1608], ["Si", 0.0135, 0.0268, 0.3967], ["Si", 0.2651, 0.1596, 0.3677], ["Sr", 0.483, 0.9968, 0.3157], ["N", 0.5855, 0.9504, 0.7358], ["O", 0.0564, 0.6614, 0.5271], ["Si", 0.75, 0.3928, 0.5043], ["Sr", 0.0003, 0.9324, 0.1138], ["O", 0.8122, 0.8048, 0.8937], ["Si", 0.5653, 0.86, 0.0882], ["O", 0.9821, 0.502, 0.8319], ["Si", 0.5796, 0.8932, 0.6089], ["O", 0.9858, 0.148, 0.9373], ["O", 0.4787, 0.7636, 0.8228], ["O", 0.412, 0.5273, 0.2449], ["Si", 0.2237, 0.0436, 0.1717], ["Sr", 0.352, 0.7207, 0.1956], ["O", 0.8812, 0.3613, 0.9944], ["Si", 0.4455, 0.6969, 0.7035], ["O", 0.0633, 0.8839, 0.3896], ["N", 0.1557, 0.0672, 0.3898], ["Sr", 0.5744, 0.1532, 0.8712], ["O", 0.7038, 0.9015, 0.5551], ["O", 0.6475, 0.3623, 0.4261], ["Sr", 0.5358, 0.5758, 0.9494], ["O", 0.1426, 0.7282, 0.135], ["Si", 0.1341, 0.5517, 0.5227], ["O", 0.2249, 0.4081, 0.2005], ["O", 0.5504, 0.1634, 0.2305], ["O", 0.9407, 0.1021, 0.7318], ["Si", 0.7013, 0.3917, 0.7536], ["Si", 0.3895, 0.0033, 0.0159], ["Si", 0.4666, 0.4563, 0.7072], ["N", 0.1601, 0.4906, 0.6411], ["N", 0.4843, 0.964, 0.5239], ["O", 0.2224, 0.2894, 0.3848], ["Sr", 0.9062, 0.5804, 0.6667], ["O", 0.9233, 0.0244, 0.2979], ["N", 0.4963, 0.7698, 0.5916], ["N", 0.1587, 0.5111, 0.3955], ["O", 0.8905, 0.5034, 0.3189], ["Sr", 0.7468, 0.7563, 0.2117]]}, "structure_after_r2scan": {"lattice_angstrom": [[11.916, -0.267, -0.306], [-0.267, 12.041, -0.465], [-0.306, -0.465, 11.919]], "sites_fractional": [["O", 0.6828, 0.2329, 0.029], ["O", 0.5644, 0.3864, 0.7462], ["O", 0.6804, 0.4447, 0.9943], ["N", 0.3732, 0.4874, 0.0301], ["Si", 0.2888, 0.4572, 0.9154], ["O", 0.0522, 0.3677, 0.3038], ["O", 0.6307, 0.9229, 0.201], ["Si", 0.9174, 0.374, 0.3261], ["Sr", 0.7541, 0.1037, 0.1704], ["Si", 0.3992, 0.8501, 0.4729], ["N", 0.7913, 0.0303, 0.8928], ["Si", 0.7566, 0.9115, 0.9518], ["Si", 0.3641, 0.441, 0.1599], ["O", 0.2467, 0.9844, 0.0382], ["Si", 0.5172, 0.8808, 0.8434], ["O", 0.8532, 0.7089, 0.4026], ["Si", 0.7448, 0.3279, 0.9666], ["Sr", 0.6452, 0.373, 0.2047], ["Si", 0.0352, 0.0777, 0.6462], ["Si", 0.9503, 0.8069, 0.8644], ["O", 0.7646, 0.5015, 0.7724], ["N", 0.9609, 0.0384, 0.5254], ["O", 0.8494, 0.3034, 0.2241], ["O", 0.9726, 0.7671, 0.7367], ["Si", 0.1882, 0.9394, 0.3764], ["Sr", 0.9641, 0.2991, 0.7957], ["O", 0.399, 0.9383, 0.8845], ["N", 0.2594, 0.8671, 0.4681], ["O", 0.6902, 0.5761, 0.3011], ["N", 0.3204, 0.1377, 0.2311], ["O", 0.5599, 0.7252, 0.0974], ["Si", 0.1866, 0.4112, 0.3308], ["O", 0.8765, 0.3386, 0.449], ["Sr", 0.8779, 0.8443, 0.559], ["Sr", 0.0417, 0.2854, 0.0936], ["O", 0.102, 0.0969, 0.1445], ["Sr", 0.8462, 0.5603, 0.9573], ["Si", 0.9288, 0.05, 0.8733], ["N", 0.212, 0.5768, 0.8721], ["O", 0.017, 0.7365, 0.9577], ["O", 0.4345, 0.9027, 0.0971], ["N", 0.3681, 0.1461, 0.4626], ["O", 0.7278, 0.286, 0.823], ["N", 0.3556, 0.4557, 0.783], ["Si", 0.7971, 0.5814, 0.3916], ["Sr", 0.1809, 0.8209, 0.6649], ["O", 0.2265, 0.9347, 0.2428], ["O", 0.809, 0.9105, 0.0796], ["N", 0.3838, 0.147, 0.7075], ["N", 0.6103, 0.8881, 0.9601], ["Sr", 0.2514, 0.2955, 0.5982], ["Sr", 0.5283, 0.5231, 0.4352], ["Si", 0.4035, 0.0918, 0.581], ["Sr", 0.7367, 0.0834, 0.6764], ["O", 0.9291, 0.692, 0.1434], ["Sr", 0.2184, 0.1369, 0.8446], ["O", 0.9956, 0.9354, 0.9013], ["O", 0.4318, 0.3248, 0.1611], ["N", 0.7708, 0.5279, 0.5145], ["O", 0.7419, 0.3272, 0.6171], ["Si", 0.2458, 0.5418, 0.7359], ["Si", 0.099, 0.4987, 0.9115], ["O", 0.5154, 0.5805, 0.6838], ["Si", 0.0441, 0.677, 0.0776], ["O", 0.0886, 0.2034, 0.6747], ["O", 0.1261, 0.9991, 0.7001], ["N", 0.4195, 0.1258, 0.0238], ["O", 0.0538, 0.5449, 0.0361], ["N", 0.1657, 0.3742, 0.9212], ["N", 0.2987, 0.6424, 0.6505], ["O", 0.4454, 0.8172, 0.3515], ["Sr", 0.0518, 0.6747, 0.3386], ["O", 0.4214, 0.4092, 0.5646], ["Si", 0.4346, 0.189, 0.1564], ["Si", 0.0074, 0.0346, 0.3954], ["Si", 0.2687, 0.1682, 0.3673], ["Sr", 0.4976, 0.0176, 0.3262], ["N", 0.5757, 0.95, 0.7458], ["O", 0.0891, 0.67, 0.5419], ["Si", 0.7543, 0.3871, 0.4932], ["Sr", 0.9994, 0.9192, 0.1428], ["O", 0.8139, 0.7973, 0.8853], ["Si", 0.5654, 0.8594, 0.0918], ["O", 0.9883, 0.4976, 0.8301], ["Si", 0.5649, 0.8973, 0.6116], ["O", 0.0088, 0.1538, 0.9243], ["O", 0.4686, 0.7511, 0.8026], ["O", 0.4272, 0.5288, 0.2525], ["Si", 0.2204, 0.0452, 0.1639], ["Sr", 0.358, 0.7111, 0.1898], ["O", 0.8778, 0.3558, 0.9813], ["Si", 0.4365, 0.6891, 0.6738], ["O", 0.0516, 0.8954, 0.3662], ["N", 0.1526, 0.0802, 0.3924], ["Sr", 0.5411, 0.1513, 0.8661], ["O", 0.69, 0.9041, 0.5639], ["O", 0.6493, 0.3523, 0.4078], ["Sr", 0.5371, 0.5759, 0.9397], ["O", 0.1487, 0.7244, 0.1561], ["Si", 0.1841, 0.5744, 0.5422], ["O", 0.2338, 0.4114, 0.2018], ["O", 0.5547, 0.168, 0.2183], ["O", 0.9267, 0.0678, 0.7347], ["Si", 0.7006, 0.3865, 0.7368], ["Si", 0.3798, 0.9909, 0.0121], ["Si", 0.461, 0.4506, 0.6888], ["N", 0.1494, 0.4818, 0.6382], ["N", 0.4747, 0.9758, 0.5345], ["O", 0.2363, 0.3001, 0.384], ["Sr", 0.9431, 0.5669, 0.6529], ["O", 0.9179, 0.0448, 0.2928], ["N", 0.474, 0.7759, 0.5757], ["N", 0.2053, 0.5314, 0.4083], ["O", 0.9001, 0.5099, 0.3293], ["Sr", 0.747, 0.7579, 0.2269]]}, "run_times": ["r²SCAN and HSE06 on the channel's crystal in our DFT code (8 atoms): 296 s on 16 vCPUs (Intel Xeon).", "melt, quench and vibrations of the glass with PET-MAD, 6 runs (115 atoms): 3,086 to 3,284 s each on 4 vCPUs (AMD EPYC).", "r²SCAN relaxation of the glass in our DFT code, 6 runs (115 atoms): 226 to 850 s each on 16 vCPUs (AMD EPYC, Intel Xeon).", "levels of the glass in our DFT code, once with HSE06 and twice with dielectric-dependent PBE0, 6 runs (115 atoms): 249 to 459 s each on 16 vCPUs (AMD EPYC, Intel Xeon).", "melt and quench of the insulator on the channel with PET-MAD, 10 runs (285 atoms): 802 to 4,012 s each on 16 vCPUs (AMD EPYC, Intel Xeon).", "r²SCAN relaxation of the stack in our DFT code, 10 runs (285 atoms): 461 to 1,709 s each on 16 vCPUs (AMD EPYC, Intel Xeon)."]}